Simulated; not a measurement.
{"formula": "AuGeAs", "space_group": "C2", "property": "point defect", "of": {"defect": "P on As's site"}, "method": {"name": "HSE06 supercell at one k-point, with the atoms held where r²SCAN left them after a search in PBEsol, and corrected for its size", "program": "VASP 6.6.1, with our DFT code for the band gap and the permittivities, and pydefect 0.10.1 for the correction"}, "notes": ["Charges from +2 to −2 were calculated, in a supercell of 48 atoms whose images lie 9.8 Å apart. There, at one mean-value k-point, away from Γ, VASP relaxed 15 defect structures with PBEsol, and then, with r²SCAN, the best at each charge that the defect held. A relaxation stops, often at its first step in the second functional, once it is predicted to gain under 4 meV more in the first or 8 meV in the second, and that gain is counted. One that runs out of steps may have up to 50 meV left. The size correction (after Kumagai and Oba) uses a static permittivity of 16 to 35 by axis.", "VASP then ran HSE06 on one of the defect's structures and on the perfect cell, with the atoms held. Those are the states that were stable in r²SCAN or might become so, and the hybrid hasn't tested any other charge. The valence-band top is the perfect cell's highest level, moved by r²SCAN's step from its k-point to the true top, and the gap of 0.5 eV is HSE06's by our DFT code. These values leave out spin–orbit coupling, which hardly changes the ground state's gap.", "An electron that might trap itself beside it wasn't sought. Only the nearest neighbours are listed, so longer bonds may be left out."], "caution": "The crystal's structure or ground state is in some doubt; see the notes after the results.", "structure": {"cell": {"a": 7.51, "b": 6.267, "c": 6.338, "beta": 118.85}, "sites": [["Au", "4c", 0.2486, 0, 0.2468], ["Ge", "4c", 0.1858, 0.3693, 0.0791], ["As", "4c", 0.1853, 0.1255, 0.5851]], "relaxed_in": "r²SCAN", "starting_structure": "a calculated one from the Materials Project"}, "values": {"host_band_gap_eV": 0.45, "stable_charges": [0], "transition_levels": []}, "ground_state": {"method": "r²SCAN", "program": "our DFT code", "energy_above_hull_meV_per_atom": 36, "magnetic_order": "none"}, "notes_on_the_results": {"notes": ["The defect is neutral at every Fermi level, with no level found in the gap. No positive state was found to be stable in the gap. No negative state was found to be stable in the gap.", "Counting from the valence-band top, the study from r²SCAN's energies, in the same gap, has no level in the gap.", "At a charge of 0, it has 1 As at 2.37 Å, 1 Ge at 2.38 Å and 2 Au at 2.45 Å, where As had 1 As at 2.45 Å, 1 Ge at 2.46 Å and 2 Au at 2.53 Å.", "The remaining notes are on the crystal's structure and ground state.", "The crystal lies 36 meV per atom above another structure of this formula, one from our own calculations in space group Cc.", "In r²SCAN, a gap as narrow as this crystal's is often half the real one, or less."], "on_the_method": {"known_error": "This sort of defect wasn't checked systematically, but donors' levels deeper than 0.1 eV were 0.3 eV from measured ones on average, and anion vacancies' 0.5 eV."}}, "run_times": {"this_property": ["Our DFT code, r²SCAN single point (6 atoms, 75 k-points): 8 s on 4 vCPUs (AMD EPYC).", "Our DFT code, HSE06 single point with band energies, 4 runs (6 atoms, 147 k-points): from 3.0 min (bands at 9 k-points) to 5.5 min (bands at 17 k-points) on 16 vCPUs (AMD EPYC), summing to 18 min.", "Our DFT code, r²SCAN single point with band energies (6 atoms, 144 k-points, bands at 4 k-points): 12 s on 4 vCPUs (AMD EPYC).", "Our DFT code, r²SCAN DFPT Γ-point phonons, permittivity and Born charges with their ground state (6 atoms, 300 k-points, 1,690-point k-mesh for the density and further k-points of its own for the field's response): 3.8 min on 16 vCPUs (AMD EPYC).", "pydefect, finite-size charge corrections, 12 runs: 2 to 3 s each on 4 vCPUs (AMD EPYC), summing to 32 s.", "Its runs, timed or not, include those on the perfect crystal, and the semilocal search for the defect's structures."]}}